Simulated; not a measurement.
{"formula": "KNO3", "space_group": "R3m", "property": "Bader charges", "method": {"name": "r²SCAN, with Bader's analysis of the density", "program": "our DFT code", "known_error": "In our tests on over 100 crystals, our DFT code's and VASP's mean charges of an element differed by 0.01 e in the median, and by about 0.3 e at most, in perchlorates, where our DFT code's match a calculation with all the electrons."}, "notes": ["A Bader charge is not an oxidation state: in a salt it's usually smaller, and in an alloy it also counts how the atoms share the space.", "Our own script averages the atoms' charges, and gives any maximum of the density on a bond between two like atoms of a non-metal or metalloid to those atoms.", "The remaining notes are on the crystal's structure and ground state.", "The gap in r²SCAN is typically 20 to 30% too narrow, by our tests."], "structure": {"cell": {"a": 5.446, "c": 8.827}, "sites": [["K", "3a", 0, 0, 0], ["N", "3a", 0, 0, 0.4362], ["O", "9b", 0.1329, 0.8671, 0.4348]], "relaxed_in": "r²SCAN", "starting_structure": "a measured one from the Crystallography Open Database"}, "values": {"mean_charges_e": {"K": 0.9, "N": 0.88, "O": -0.59}, "mean_basin_volumes_Å3": {"K": 19.7, "N": 6.2, "O": 16.5}}, "ground_state": {"method": "r²SCAN", "program": "our DFT code", "energy_above_hull_meV_per_atom": 0, "magnetic_order": "none"}, "run_times": {"this_property": ["Our DFT code, r²SCAN single point with Bader charges (5 atoms, 9×9×9 k-mesh): 6 s on 4 vCPUs (AMD EPYC)."]}}